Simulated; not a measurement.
{"formula": "Sc2TaCo2", "space_group": "Immm", "property": "altermagnetism and spin splitting", "method": {"name": "r²SCAN", "program": "dft", "known_error": "Its classing of a given order agreed with a second analysis for all 137 antiferromagnets in our tests, so it is as sure as the calculated order and structure."}, "notes": ["The values leave out spin–orbit coupling.", "The remaining notes are on the crystal's structure and ground state.", "r²SCAN puts the magnetic metals Cr, Fe and Co too low in energy beside many of their compounds, so one that has been made can seem unstable, most of all where that element is among its competing phases."], "caution": "The crystal's structure or ground state is in some doubt; see the notes after the results.", "values": {"is_altermagnet": false, "largest_spin_moment_within_a_sphere_μB": 0.42}, "structure": {"cell": {"a": 3.838, "b": 5.215, "c": 8.403}, "sites": [["Sc", "4i", 0, 0, 0.2927], ["Ta", "2b", 0, 0.5, 0.5], ["Co", "4g", 0, 0.2858, 0]], "relaxed_in": "r²SCAN", "starting_structure": "a calculated one from the Alexandria database"}, "ground_state": {"method": "r²SCAN", "program": "dft", "energy_above_hull_meV_per_atom": 133, "magnetic_order": "antiferromagnetic", "kind_of_order_is_decided_in_this_method": false}, "notes_on_the_results": {"notes": ["In the calculated order, spins are parallel out to 2.98 Å, and opposed in all of the Co–Co pairs at 3.84 Å and in all at 4.44 Å. The real crystal's pattern can be another.", "It isn't an altermagnet, since a translation takes one spin's atoms to the other's, which makes the two spins' bands the same at every k-point. None of the orders that were searched is one.", "The remaining notes are on the crystal's structure and ground state.", "The magnetic order is undecided, since the lowest states are too close to rank with confidence. DFT often gives a metal weak moments that the real one lacks, so this one's may not be real."]}}